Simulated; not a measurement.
{"formula": "CsBeMnS3", "space_group": "Cmcm", "property": "effective masses", "method": {"name": "r²SCAN without spin–orbit coupling or phonons, as the bare bands' conductivity masses, averaged over each edge's carriers at 300 K", "program": "The DFT code and BoltzTraP2 26.3.1", "known_error": "We have no test on magnets, whose masses depend strongly on the functional."}, "notes": ["A carrier's mass is the harmonic mean over directions.", "The distance to the next band is the least at one k-point, among the states within 0.1 eV of the edge.", "Spin–orbit coupling splits a degenerate valence top, and can make the holes' density-of-states mass lighter.", "The moments are held in their order, which a real crystal may have lost at 300 K. Another order, even of nearly the same energy, can halve or double a heavy mass.", "The remaining notes are on the crystal's structure and ground state.", "r²SCAN can choose the wrong magnetic order, or give one to a crystal that really has none."], "caution": "Some of these results are doubtful; see the notes after them.", "structure": {"cell": {"a": 3.558, "b": 15.195, "c": 10.058}, "sites": [["Cs", "4c", 0, 0.2581, 0.25], ["Be", "4c", 0, 0.5242, 0.25], ["Mn", "4a", 0, 0, 0], ["S", "4c", 0, 0.948, 0.25], ["S", "8f", 0, 0.4034, 0.5672]], "relaxed_in": "r²SCAN", "starting_structure": "a calculated one from the Open Quantum Materials Database"}, "values": {"electron_mass_mₑ": 1.5, "electron_masses_by_direction_mₑ": {"along a": 0.54, "along b": 16, "along c": 33}, "electron_density_of_states_mass_mₑ": 6.3, "effective_density_of_conduction_states_at_300_K_per_cm3": 4e+20, "distance_to_the_next_conduction_band_of_its_spin_eV": 0.0, "hole_mass_mₑ": 1.3, "hole_masses_by_direction_mₑ": {"along c": 0.6, "along a": 1.5, "along b": 43}, "hole_density_of_states_mass_mₑ": 4.1, "effective_density_of_valence_states_at_300_K_per_cm3": 2.1e+20, "distance_to_the_next_valence_band_of_its_spin_eV": 0.0}, "ground_state": {"method": "r²SCAN", "program": "dft", "energy_above_hull_meV_per_atom": 40, "magnetic_order": "antiferromagnetic"}, "notes_on_the_results": {"notes": ["Two bands of one spin meet at the valence top, to within 5 meV.", "The gap of these bands, 0.41 eV, is well under HSE06's, 1.17, but HSE06 can overstate the gaps of such compounds, so either may be the nearer.", "The real crystal may be a metal, without these band edges.", "The magnetic cell is twice as large as the crystal's primitive cell. That folds the bands, so the next band can be the same one, brought from another wavevector.", "The remaining notes are on the crystal's structure and ground state.", "Without a U, the gap in r²SCAN of a compound with moments on an open d shell can be several times too narrow."]}, "run_times": {"this_property": ["r²SCAN single point with band energies, 7 runs (24 atoms, 240 k-points, spin-polarised): from 45 s (bands at 2 k-points) to 2.6 min (bands at 266 k-points) on 16 vCPUs (Intel Xeon), summing to 11 min.", "BoltzTraP2, band interpolation and Boltzmann transport (24 atoms, 8 bands, 776 irreducible k-points): 19 s on 4 vCPUs (AMD EPYC).", "Together these used 3.0 vCPU-hours."]}}